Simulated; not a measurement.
{"formula": "K3OI", "space_group": "Pm-3m", "property": "point defect", "of": {"defect": "interstitial H"}, "method": {"name": "r²SCAN+rVV10 supercell at one k-point, searched from several starting structures in PBEsol, corrected for its size, and set against HSE06's band edges", "program": "VASP 6.6.1, with our DFT code for the band edges and the permittivity, and pydefect 0.10.1 for the correction", "known_error": "Hydrogen's levels were 0.07 eV from measured ones on average in eight semiconductors; formation energies were 0.5 eV off for Schottky and Frenkel pairs, nearly all in halides, and a like calculation of neutral oxygen vacancies was 0.8 eV off."}, "notes": ["Charges from +1 to −1 were calculated, in a supercell of 50 atoms whose images lie 11.7 Å apart. There, at one mean-value k-point, away from Γ, VASP relaxed eleven defect structures with PBEsol, and then, with r²SCAN+rVV10, the best at each charge that the defect held. A relaxation stops, often at its first step in the second functional, once it is predicted to gain under 4 meV more in the first or 8 meV in the second, and that gain is counted. One that runs out of steps may have up to 50 meV left. The size correction (after Kumagai and Oba) uses a static permittivity of 7.8.", "Only its likeliest places were calculated, so a lower one may have been missed. Only the nearest neighbours are listed, so longer bonds may be left out.", "The remaining notes are on the crystal's structure and ground state.", "The gap in r²SCAN+rVV10 is typically 20 to 30% too narrow, by our tests."], "caution": "Some of these results are doubtful; see the notes after them.", "structure": {"cell": {"a": 5.25}, "sites": [["K", "3c", 0, 0.5, 0.5], ["O", "1b", 0.5, 0.5, 0.5], ["I", "1a", 0, 0, 0]], "relaxed_in": "r²SCAN+rVV10", "starting_structure": "a measured one from the Crystallography Open Database"}, "values": {"host_band_gap_eV": 2.37, "stable_charges": [1, -1], "further_charges_may_be_stable": true, "transition_levels": [{"charges": "+1/-1", "above_valence_band_eV": 2.21, "below_conduction_band_eV": 0.16}], "formation_energy_with_fermi_level_at_valence_band_top_eV": {"+1": -1.16, "-1": 3.26}, "formation_energy_with_fermi_level_in_mid_gap_eV": 0.03, "growth_for_these_energies": {"favours_the_defect": "most", "chemical_potentials_from_elements_at_0_K_eV": {"H": -0.72}, "in_equilibrium_with": ["elemental K", "solid K₁₀O₃I₄ from Alexandria", "solid KOH from the Materials Project"]}}, "ground_state": {"method": "r²SCAN+rVV10", "program": "our DFT code", "energy_above_hull_meV_per_atom": 0, "magnetic_order": "none"}, "notes_on_the_results": {"notes": ["Aligned by the mean electrostatic potential, HSE06's valence-band top lies 0.67 eV below r²SCAN+rVV10's, and its conduction-band bottom 0.18 eV above r²SCAN+rVV10's, whose gap is 1.51 eV with the supercell's settings. These values leave out spin–orbit coupling, which hardly changes the ground state's gap. Unless it is said below, a deep level stays put while those edges move, so its depth changes by that edge's shift.", "The level (+1/−1) takes more than one electron at once, but there the charge 0 lies 0.09 eV higher by a hydrogen-like estimate, so near that a negative U isn't shown.", "At a charge of +1, it has 1 O at 0.95 Å. At a charge of −1, it has 4 K at 2.46 to 2.50 Å.", "H₂, I₂ and O₂ are taken as no richer than at 1000 K and 1 bar, and all else is at 0 K. Steam and hydrogen's other gaseous compounds are counted only as solids at 0 K, so in a crystal that hydrogen reduces easily the true formation energy is higher. With the Fermi level less than 1.16 eV above the valence-band top its energy is below zero, so it would form until it had pushed the Fermi level back.", "The remaining notes are on the crystal's structure and ground state.", "Learned potentials relaxed some other structures of this formula and put them higher, and DFT didn't calculate them, so one may still be lower."]}, "run_times": {"this_property": ["Our DFT code, r²SCAN single point, 2 runs (5 atoms): 5 s (54 k-points) and 5 s (256 k-points) on 4 vCPUs (AMD EPYC).", "Our DFT code, r²SCAN single point with band energies, 2 runs (5 atoms, 54 k-points): 5 s (bands at 2 k-points) and 7 s (bands at 36 k-points) on 4 vCPUs (AMD EPYC).", "Our DFT code, HSE06 single point (5 atoms, 54 k-points): 9 s on 16 vCPUs (AMD EPYC).", "Our DFT code, r²SCAN single point with band energies (5 atoms, 128 k-points, bands at 4 k-points): 6 s on 4 vCPUs (AMD EPYC).", "Our DFT code, r²SCAN DFPT Γ-point phonons, permittivity and Born charges with their ground state (5 atoms, 5×5×5 k-mesh, further k-points of its own for the field's response): 32 s on 4 vCPUs (AMD EPYC).", "pydefect, finite-size charge corrections, 11 runs: 2 to 3 s each on 4 vCPUs (AMD EPYC), summing to 26 s.", "Its runs, timed or not, include those on the perfect crystal, and any on an element, but not those behind its hull of competing phases."]}}